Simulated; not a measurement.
{"about": "The threshold displacement energy is the least kinetic energy that one atom of a crystal has to be given for a defect to be left behind. It decides which ions and electrons damage the crystal in plasma etching, ion implantation and electron microscopy, and it depends strongly on the direction of the kick.", "case": "F, bonded to 2 Al, in AlF3 (α-AlF₃ structure), kicked in one direction (random direction 5, along [−0.74 −0.26 1 0.58], 97° from pointing at a bonded neighbour)", "series": ["Displacing F, bonded to 2 Al, in AlF3 (α-AlF₃ structure), as the kick's direction (indexed in hexagonal axes) changes", "Displacing an atom X, bonded to 2 A, in crystals AX3 of the α-AlF₃ structure, with the kick's direction fixed (random direction 5, along [−0.74 −0.26 1 0.58], 97° from pointing at a bonded neighbour), as the crystal changes"], "method": "Born–Oppenheimer molecular dynamics in r²SCAN, in VASP (plane waves to 450 eV, the PAW files Al_GW, F_GW_new, the Γ point alone, no spin, and Gaussian smearing of 0.1 eV), in a cell of 176 atoms at the lattice constants of r²SCAN. One atom of the relaxed crystal is given the kick, and our own velocity Verlet integrator moves the atoms on VASP's forces. Friction on the half of the atoms that lie farthest from the kick stands in for the rest of the crystal. A trajectory ends once every atom is back on a site of its own element, though not necessarily its first one, or once the damage has stopped changing. What is left is then relaxed, and counts as damage if an atom is still out of place and the cell lies over 0.5 eV above the perfect one. The kick is raised in strides of 20%, or more while no atom gets far, and the first stride that leaves damage is halved. Where an atom first went over 1.8 bonds and came back, at under two thirds of the threshold, the kicks 9.5% on either side are tried too.", "limits": "The nuclei are classical and start at rest, with no thermal or zero-point motion, which would blur the threshold. The electrons stay in their lowest state without spin, so excited states and doping play no part. The cell as a whole is neutral, though a vacancy and an interstitial in it can take opposite charges. Damage counts as lasting if it's still there at the end, however small the barrier to its healing, so much of it may not survive at room temperature. A stronger kick doesn't always leave more damage, and a narrow window of damage can be missed between the kicks that were tried, or below them.", "tests_of_the_method": "The cell's size, the friction and the rules for ending a trajectory were tested without DFT, on 180 thresholds in eight classical models of Si, diamond, SiC, GaN, CdTe, quartz and MgO, against longer runs in cells of about 4,000 atoms with no friction, and with the damage relaxed in both. Of the thresholds for any damage, 60% were the same and 86% within 20%, but 8% differed by over a factor of 1.5, and those for a vacancy and an interstitial did about as well. In the same models a search in steps of 9.5% found a lower window of damage in a tenth of the cases, a median 30% lower. The PAW files' errors at short range are from two free atoms' energy in r²SCAN, in VASP at 400 eV, less that with all electrons, in PySCF. Of 24 relaxed vacancy–interstitial pairs that were drawn at random (in Al2O3, AlN, GaAs, Ge, MgO, Si3N4, SiC, SiGe, SiO2), and run for 0.5 ps at about 250 K, 24 lasted. ", "lab_check": "In crystals of this sort these thresholds haven't been checked against measurements. In oxides, the same method's least thresholds for O came out 60% and 72% under two measured ones.", "crystal_in_r²SCAN": {"name": "AlF3 (α-AlF₃ structure)", "axes_in_which_directions_are_indexed_Å": {"a": [4.844, 0.0, 0.0], "b": [-2.422, 4.195, 0.0], "c": [0.0, 0.0, 12.475]}, "volume_per_atom_Å³": 10.56, "masses_Da": {"Al": 26.98, "F": 19.0}, "shortest_distance_between_the_supercell's_images_Å": 12.9, "the_struck_atom's_bonds_Å": {"Al": [1.8, 1.8]}, "the_struck_atom's_Bader_charge": -0.86, "mean_Bader_charges": {"Al": 2.58, "F": -0.86}}, "direction": {"name": "random direction 5, along [−0.74 −0.26 1 0.58], 97° from pointing at a bonded neighbour", "unit_vector": [-0.513, -0.51, 0.69], "atoms_near_its_line": [{"element": "F", "ahead_Å": 2.93, "aside_Å": 0.11}, {"element": "Al", "ahead_Å": 3.16, "aside_Å": 1.68}, {"element": "F", "ahead_Å": 4.77, "aside_Å": 1.69}, {"element": "F", "ahead_Å": 4.95, "aside_Å": 1.67}]}, "threshold_displacement_energy_in_r²SCAN": {"for_any_lasting_damage": {"eV": 23.7, "between_eV": [22.6, 24.8]}, "for_a_vacancy_and_an_interstitial": {"eV": 23.7, "between_eV": [22.6, 24.8]}, "about": "Each is the middle of the two kicks that it lies between. The second needs an empty site: one that is left over when as many sites as possible are each given an atom of their own, within 0.8 of their shortest bond, or 0.65 for an atom of another element that has a nearer site. In this open network, an atom with up to four neighbours also fills its first site while it keeps half of them, and has no bond to its own element. And a left-over site with up to four neighbours counts as empty only if the changes in all the atoms' coordination numbers, taken without sign and with 2 more for each bond between anions, add up to more than its own number of neighbours. Otherwise the network is taken to have only switched bonds. The second is usually sought up to three times the first, or 153 eV. The first also counts switched bonds and swapped atoms, if they cost over 0.5 eV. Either counts damage among any of the crystal's elements, and not only the struck one."}, "kicks_tried_in_r²SCAN": [{"kick_eV": 11.9, "outcome": "no damage: the crystal healed", "farthest_move_of_the_struck_atom_Å": 1.62, "most_kinetic_energy_of_another_atom_eV": 5.2, "fs": 104, "steps": 50, "drift_in_energy_as_percent_of_the_kick": 1.5}, {"kick_eV": 14.3, "outcome": "no damage: the crystal healed", "farthest_move_of_the_struck_atom_Å": 1.71, "most_kinetic_energy_of_another_atom_eV": 7.1, "fs": 123, "steps": 62, "drift_in_energy_as_percent_of_the_kick": 1.6}, {"kick_eV": 17.2, "outcome": "no damage: the crystal healed", "farthest_move_of_the_struck_atom_Å": 1.81, "most_kinetic_energy_of_another_atom_eV": 9.4, "fs": 188, "steps": 82, "drift_in_energy_as_percent_of_the_kick": -0.7}, {"kick_eV": 20.6, "outcome": "no damage: the crystal healed as it was relaxed, after 5 F atoms had changed places", "farthest_move_of_the_struck_atom_Å": 3.28, "most_kinetic_energy_of_another_atom_eV": 12.2, "fs": 279, "steps": 106, "drift_in_energy_as_percent_of_the_kick": -1.0}, {"kick_eV": 22.6, "outcome": "no damage: the crystal healed as it was relaxed, after 5 F atoms had changed places", "farthest_move_of_the_struck_atom_Å": 3.21, "most_kinetic_energy_of_another_atom_eV": 13.9, "fs": 256, "steps": 104, "drift_in_energy_as_percent_of_the_kick": -0.8}, {"kick_eV": 24.8, "outcome": "damage (empty sites: 1 F; atoms between sites or sharing one: 1 F)", "farthest_move_of_the_struck_atom_Å": 3.27, "most_kinetic_energy_of_another_atom_eV": 15.7, "stored_energy_eV": 5.54, "fs": 344, "steps": 129, "drift_in_energy_as_percent_of_the_kick": -0.9}], "course_of_the_weakest_damaging_kick_in_r²SCAN": {"kick_eV": 24.8, "columns": ["fs", "the struck atom's distance from its site, Å", "its kinetic energy, eV", "the cell's potential energy, eV"], "rows": [[2.84, 0.45, 24.19, 0.62], [4.26, 0.67, 23.35, 1.46], [6.41, 0.99, 21.29, 3.47], [9.4, 1.41, 16.07, 8.34], [13.64, 1.84, 4.54, 15.2], [20.66, 2.0, 0.09, 8.33], [30.03, 1.95, 0.08, 10.45], [44.87, 1.97, 0.11, 15.0], [68.73, 2.54, 1.07, 15.26], [102.62, 3.27, 0.25, 15.39], [152.5, 2.95, 0.12, 13.48], [229.64, 2.95, 0.06, 11.47], [339.97, 2.84, 0.06, 9.74]], "highest_potential_energy": {"eV": 16.08, "as_percent_of_the_kick": 65, "fs": 81.7, "the_struck_atom's_distance_from_its_site_Å": 2.93}, "most_kinetic_energy_of_another_atom": {"element": "F", "eV": 15.67, "fs": 19.8}, "closest_approaches_Å": {"Al–Al": 2.96, "Al–F": 1.55, "F–F": 1.29}, "error_of_the_PAW_files_for_two_free_atoms_that_close_as_percent_of_the_kick": {"Al–F": 0.2, "F–F": 0.2}}, "what_it_leaves_in_r²SCAN": {"kick_eV": 24.8, "the_struck_atom_ends": "on another site of its own element, 2.9 Å from its start", "empty_sites": [{"element": "F", "from_the_struck_atom's_site_Å": 0.0}], "atoms_out_of_place": 1, "those_atoms": [{"atom": "another F (number 101)", "moved_Å": 3.96, "nearest_site": "F", "from_that_site_Å": 1.37, "from_the_nearest_empty_site_or_its_periodic_image_Å": 6.89, "neighbours_Å": [["Al", 1.84], ["Al", 1.86]]}], "atoms_that_took_a_like_atom's_site": 1, "stored_energy_eV": 5.54, "stored_as_percent_of_the_kick": 22}, "energies_by_method": {"about": "Single points in VASP, without spin, on the r²SCAN structures from the kick of 24.8 eV, each less the perfect cell's energy in the same method. They show how far the methods agree on the energies behind the threshold, and aren't thresholds themselves.", "potential_energy_of_its_highest_frame": {"r²SCAN": {"eV": 16.08}, "PBEsol": {"eV": 15.32, "percent_over_r²SCAN": -4.8}, "RPBE": {"eV": 15.96, "percent_over_r²SCAN": -0.7}, "HSE06": {"eV": 16.14, "percent_over_r²SCAN": 0.4}, "with_other_settings": {"r²SCAN on four k-points": {"eV": 16.08, "percent_over_r²SCAN": 0.0}, "r²SCAN at 900 eV, with the PAW files Al_GW, F_h_GW": {"eV": 16.07, "percent_over_r²SCAN": -0.1}}, "the_methods_agree_on_its_sign": true}, "energy_stored_in_the_relaxed_damage": {"r²SCAN": {"eV": 5.54}, "PBEsol": {"eV": 5.28, "percent_over_r²SCAN": -4.7}, "RPBE": {"eV": 5.6, "percent_over_r²SCAN": 1.0}, "HSE06": {"eV": 5.57, "percent_over_r²SCAN": 0.6}, "with_other_settings": {"r²SCAN on four k-points": {"eV": 5.54, "percent_over_r²SCAN": 0.1}, "r²SCAN at 900 eV, with the PAW files Al_GW, F_h_GW": {"eV": 5.59, "percent_over_r²SCAN": 0.8}}, "the_methods_agree_on_its_sign": true}, "spin": "In r²SCAN, a start from parallel moments on the atoms around the damage finds no lower state with spin."}, "projectiles_from_r²SCAN's_threshold_for_any_damage": {"about": "The least energy with which each could hand a free atom of this element 23.7 eV, in one head-on collision. These aren't a real ion's thresholds: it loses energy on its way in and pushes on several atoms at once, but in a compound can hand on more by way of another element's atom.", "ions_eV": {"H": 124.0, "He": 41.2, "B": 25.6, "F": 23.7, "Ar": 27.1, "As": 36.7, "Xe": 53.7}, "electron_keV": 175.0}, "structures": {"about": "Lengths are in Å, positions are Cartesian, and atoms are counted from 0.", "primitive_cell": {"symbols": ["Al", "Al", "F", "F", "F", "F", "F", "F"], "cell": [[2.422, 1.3984, 4.1584], [-2.422, 1.3984, 4.1584], [0.0, -2.7967, 4.1584]], "positions": [[0.0, 0.0, 6.2376], [0.0, 0.0, 0.0], [-0.4481, -1.3984, 5.198], [1.435, 0.3111, 5.198], [-0.987, 1.0872, 5.198], [0.4481, 1.3984, 7.2772], [-1.435, -0.3111, 7.2772], [0.987, -1.0872, 7.2772]]}, "struck_atom_of_the_primitive_cell": 2, "supercell_in_primitive_vectors": [[0, 3, -2], [-2, 0, 3], [2, 1, 0]], "struck_atom_of_the_supercell": {"number": 2, "starts_at": [-5.292, -4.195, 9.356]}, "supercell_after_the_kick_of_24.8_eV": {"symbols": ["Al", "Al", "F", "F", "F", "F", "F", "F", "Al", "Al", "F", "F", "F", "F", "F", "F", "Al", "Al", "F", "F", "F", "F", "F", "F", "Al", "Al", "F", "F", "F", "F", "F", "F", "Al", "Al", "F", "F", "F", "F", "F", "F", "Al", "Al", "F", "F", "F", "F", "F", "F", "Al", "Al", "F", "F", "F", "F", "F", "F", "Al", "Al", "F", "F", "F", "F", "F", "F", "Al", "Al", "F", "F", "F", "F", "F", "F", "Al", "Al", "F", "F", "F", "F", "F", "F", "Al", "Al", "F", "F", "F", "F", "F", "F", "Al", "Al", "F", "F", "F", "F", "F", "F", "Al", "Al", "F", "F", "F", "F", "F", "F", "Al", "Al", "F", "F", "F", "F", "F", "F", "Al", "Al", "F", "F", "F", "F", "F", "F", "Al", "Al", "F", "F", "F", "F", "F", "F", "Al", "Al", "F", "F", "F", "F", "F", "F", "Al", "Al", "F", "F", "F", "F", "F", "F", "Al", "Al", "F", "F", "F", "F", "F", "F", "Al", "Al", "F", "F", "F", "F", "F", "F", "Al", "Al", "F", "F", "F", "F", "F", "F", "Al", "Al", "F", "F", "F", "F", "F", "F"], "cell": [[-7.2661, 9.7886, 4.1584], [-4.8441, -11.1869, 4.1584], [2.422, 4.1951, 12.4751]], "positions": [[-4.77, -2.6, 10.54], [-4.85, -2.78, 4.16], [-6.8, -5.57, 11.44], [-3.5, -2.62, 9.31], [-5.81, -1.8, 9.36], [-4.3, -1.3, 11.53], [-6.23, -3.16, 11.34], [-3.89, -3.88, 11.39], [-4.86, -5.6, 14.56], [-4.76, -5.81, 8.16], [-5.28, -7.0, 13.52], [-3.43, -5.26, 13.5], [-5.84, -4.5, 13.51], [-4.4, -4.2, 15.59], [-6.28, -5.9, 15.6], [-3.85, -6.71, 15.56], [-7.25, -1.38, 14.56], [-7.28, -1.4, 8.31], [-7.65, -2.75, 13.46], [-5.81, -1.05, 13.52], [-8.25, -0.28, 13.52], [-6.8, 0.02, 15.59], [-8.69, -1.71, 15.58], [-6.26, -2.47, 15.6], [-9.7, 2.79, 14.56], [-9.68, 2.78, 8.29], [-10.17, 1.42, 13.48], [-8.29, 3.11, 13.51], [-10.73, 3.93, 13.52], [-9.27, 4.2, 15.58], [-11.12, 2.49, 15.6], [-8.7, 1.7, 15.58], [-9.68, -0.03, 18.69], [-9.69, -0.02, 12.48], [-10.09, -1.44, 17.67], [-8.23, 0.29, 17.66], [-10.63, 1.08, 17.64], [-9.22, 1.38, 19.72], [-11.11, -0.32, 19.73], [-8.68, -1.08, 19.75], [0.0, -0.01, 6.25], [0.0, -0.05, -0.04], [-0.46, -1.39, 5.21], [1.45, 0.31, 5.22], [-0.96, 1.09, 5.19], [0.44, 1.41, 7.26], [-1.46, -0.31, 7.29], [0.95, -1.06, 7.32], [-2.42, 1.37, 10.36], [-2.4, 1.41, 4.18], [-2.82, -0.22, 9.54], [-0.89, 1.66, 9.41], [-3.25, 2.02, 8.98], [-2.1, 2.86, 11.34], [-3.88, 1.14, 11.42], [-1.45, 0.38, 11.5], [-2.42, -1.38, 14.56], [-2.43, -1.43, 8.31], [-2.89, -2.77, 13.48], [-1.0, -1.09, 13.51], [-3.41, -0.24, 13.56], [-1.98, 0.0, 15.61], [-3.85, -1.72, 15.6], [-1.44, -2.49, 15.58], [-2.41, -4.31, 18.64], [-2.42, -4.19, 12.47], [-2.92, -5.65, 17.63], [-0.99, -3.96, 17.6], [-3.38, -3.13, 17.67], [-1.86, -2.93, 19.67], [-3.81, -4.51, 19.75], [-1.43, -5.36, 19.71], [-4.89, 5.4, 10.31], [-4.85, 5.6, 4.17], [-5.93, 4.42, 9.03], [-3.44, 5.94, 9.34], [-5.83, 6.75, 9.34], [-4.49, 7.04, 11.31], [-6.33, 5.24, 11.4], [-3.92, 4.85, 11.83], [-4.84, 2.84, 14.57], [-4.87, 2.94, 8.46], [-5.33, 1.44, 13.55], [-3.4, 3.07, 13.54], [-5.86, 3.88, 13.53], [-4.41, 4.23, 15.57], [-6.28, 2.51, 15.62], [-3.87, 1.73, 15.63], [-4.84, 0.01, 18.71], [-4.83, 0.11, 12.53], [-5.24, -1.41, 17.71], [-3.41, 0.31, 17.69], [-5.83, 1.09, 17.69], [-4.38, 1.39, 19.77], [-6.24, -0.3, 19.78], [-3.8, -1.05, 19.82], [-4.86, -2.78, 22.92], [-4.83, -2.81, 16.64], [-5.2, -4.15, 21.86], [-3.38, -2.33, 21.86], [-5.83, -1.7, 21.85], [-6.6, -3.28, 26.61], [-6.28, -3.05, 23.97], [-3.83, -3.85, 23.92], [-7.26, 6.97, 14.53], [-7.24, 6.99, 8.32], [-7.73, 5.56, 13.52], [-5.82, 7.27, 13.51], [-8.26, 7.99, 13.46], [-6.88, 8.39, 15.55], [-8.73, 6.67, 15.56], [-6.3, 5.9, 15.6], [-7.27, 4.19, 18.7], [-7.28, 4.19, 12.47], [-7.73, 2.79, 17.67], [-5.85, 4.49, 17.65], [-8.27, 5.29, 17.66], [-6.81, 5.59, 19.72], [-8.71, 3.88, 19.74], [-6.29, 3.1, 19.75], [-7.27, 1.41, 22.87], [-7.26, 1.4, 16.63], [-7.71, 0.01, 21.83], [-5.83, 1.71, 21.83], [-8.24, 2.49, 21.81], [-6.79, 2.79, 23.91], [-8.71, 1.14, 23.9], [-6.26, 0.33, 23.89], [0.01, 2.79, 14.55], [0.01, 2.78, 8.34], [-0.41, 1.36, 13.55], [1.46, 3.07, 13.51], [-0.95, 3.8, 13.44], [0.42, 4.23, 15.56], [-1.44, 2.49, 15.59], [0.98, 1.76, 15.64], [0.01, -0.02, 18.69], [0.0, 0.0, 12.47], [-0.48, -1.44, 17.7], [1.42, 0.31, 17.66], [-1.01, 1.05, 17.69], [0.4, 1.38, 19.73], [-1.46, -0.34, 19.8], [0.95, -1.11, 19.76], [-2.4, 7.01, 14.59], [-2.44, 6.99, 8.33], [-2.69, 5.52, 13.71], [-0.95, 7.32, 13.55], [-3.39, 8.0, 13.46], [-1.96, 8.44, 15.57], [-3.87, 6.73, 15.61], [-1.41, 6.0, 15.7], [-2.43, 4.25, 18.73], [-2.44, 4.21, 12.5], [-2.84, 2.8, 17.71], [-0.96, 4.52, 17.7], [-3.43, 5.25, 17.62], [-2.12, 5.67, 19.67], [-3.87, 3.86, 19.75], [-1.45, 3.16, 19.81], [-4.84, 8.38, 18.71], [-4.84, 8.34, 12.43], [-5.33, 6.99, 17.66], [-3.4, 8.7, 17.66], [-5.83, 9.43, 17.62], [-4.46, 9.88, 19.63], [-6.29, 8.09, 19.76], [-3.87, 7.26, 19.67], [-4.84, 5.59, 22.88], [-4.86, 5.62, 16.63], [-5.25, 4.17, 21.85], [-3.42, 5.94, 21.87], [-5.86, 6.65, 21.83], [-4.43, 6.96, 23.94], [-6.29, 5.26, 23.9], [-3.84, 4.5, 23.92]]}}, "run_times": ["r²SCAN relaxation of the crystal's own cell in VASP (8 atoms): 369 s on 16 vCPUs (Intel Xeon).", "r²SCAN relaxation in VASP (176 atoms): 437 s on 32 vCPUs (Intel Xeon).", "a leg of a r²SCAN trajectory in VASP, 12 runs (176 atoms): 624 to 3,728 s each on 32 vCPUs (AMD EPYC, Intel Xeon).", "r²SCAN relaxation after a trajectory, in VASP, 3 runs (176 atoms): 1,063 to 2,995 s each on 32 vCPUs (AMD EPYC, Intel Xeon).", "single points in VASP (r²SCAN, PBEsol, RPBE), 3 runs (176 atoms): 219 to 272 s each on 32 vCPUs (Intel Xeon).", "single point in VASP (r²SCAN), 7 runs (176 atoms): 243 to 662 s each on 32 vCPUs (AMD EPYC, Intel Xeon).", "single points in VASP (r²SCAN, HSE06), 3 runs (176 atoms): 1,565 to 1,701 s each on 32 vCPUs (AMD EPYC, Intel Xeon).", "r²SCAN single point in VASP, with Bader's charges by critic2 (176 atoms): 209 s on 32 vCPUs (AMD EPYC)."]}